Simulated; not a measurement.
{"formula": "BaY2CuO5", "space_group": "Pnma", "property": "the electronic and static permittivities, Born charges and optical vibrations at Γ", "method": {"name": "the dielectric response, starting from the crystal as relaxed in r²SCAN+D4", "program": "our DFT code", "run_in": "r²SCAN+D4, with HSE06's ε∞", "as_run": ["Our DFT code calculated the vibrations at Γ and the Born charges in r²SCAN+D4, from the forces and the Berry phases with atoms moved, for the relaxed crystal, in its magnetic order and averaged over that order's domains. Perturbation theory here doesn't take that functional with spin, so the electronic permittivity is HSE06's, on the same structure. In our tests HSE06's electronic permittivity was 5% below the measured one in MnO, and 7 to 25% below PBEsol+U's in four oxides."], "by_quantity": ["birefringence: HSE06, on the structure from r²SCAN+D4, of the electrons alone, at long wavelengths; in size", "electronic permittivity: HSE06, on the structure from r²SCAN+D4", "refractive index: HSE06, on the structure from r²SCAN+D4, of the electrons alone, at long wavelengths"], "in_general": "Perturbation theory gives the electronic permittivity and, except in most magnets, the Born charges. Where it can't take the ground state's functional, another stands in. Harmonic vibrations give the ions' part. Against measurements, r²SCAN's electronic permittivity was typically 5% off (HSE06's 2%), at worst 31% high or 66% low, and the top frequency 3%. Across 120 crystals, r²SCAN's static permittivity was typically 4% off below 20, and 21% above. Our DFT code gives the electrons' response and force constants. A repeat uses VASP. Our own scripts take slopes where runs give only forces or Berry phases, impose symmetry and sum rules, find the modes, and apply Gonze and Lee's formulas."}, "notes": ["Our DFT code calculated the vibrations at Γ and the Born charges in r²SCAN+D4, from the forces and the Berry phases with atoms moved, for the relaxed crystal, in its magnetic order and averaged over that order's domains. Perturbation theory here doesn't take that functional with spin, so the electronic permittivity is HSE06's, on the same structure. In our tests HSE06's electronic permittivity was 5% below the measured one in MnO, and 7 to 25% below PBEsol+U's in four oxides."], "values": {"electronic_permittivity": "4.19 (in HSE06, on the structure from r²SCAN+D4)", "static_permittivity": 17.3, "refractive_index": "2.046 (in HSE06, on the structure from r²SCAN+D4)", "birefringence": "0.054 (in HSE06, on the structure from r²SCAN+D4)", "lowest_optical_vibration_at_Γ_in_cm⁻¹": "69 (in r²SCAN+D4)", "highest_vibration_at_Γ_without_the_longitudinal_shift_in_cm⁻¹": "608 (in r²SCAN+D4)", "highest_vibration_at_Γ_with_the_longitudinal_shift_in_cm⁻¹": 619}, "structure": {"cell": {"a": 12.133, "b": 5.649, "c": 7.132}, "sites": [["Ba", "4c", 0.095, 0.25, 0.0691], ["Y", "4c", 0.2121, 0.25, 0.615], ["Y", "4c", 0.4258, 0.25, 0.8964], ["Cu", "4c", 0.3394, 0.25, 0.284], ["O", "4c", 0.3999, 0.25, 0.5813], ["O", "8d", 0.0674, 0.5073, 0.6652], ["O", "8d", 0.2278, 0.0049, 0.3552]], "relaxed_in": "r²SCAN+D4", "starting_structure": "a measured one from the Crystallography Open Database"}, "notes_on_the_results": {"notes": ["Electronic permittivity ε∞, with the ions held: 4.27 along a, 4.24 along b and 4.05 along c, with a mean of 4.19. Well below the gap and above the vibrations, the mean gives a refractive index of 2.046, and the birefringence is 0.054.", "Born charges in e, as means over directions, with their range over an element's sites: Ba +2.79, Y +3.67 to +4.05, Cu +1.61, O −2.62 to −2.37.", "Static permittivity, with the ions free and the cell held: 16.3 along a, 17.2 along b and 18.3 along c, with a mean of 17.3. Of the 13.1 that the ions add to the mean, 1.71 comes from the vibration at 307 cm⁻¹ (kinetic energy 72% O and 22% Y), 1.17 from that at 100 cm⁻¹ (61% Ba, 20% O and 10% Y) and 1.15 from that at 223 cm⁻¹ (58% O, 26% Y and 16% Cu). The lowest vibration that adds 0.1 or more is at 99 cm⁻¹ (81% Ba), and adds 0.95. The polar vibrations' mean frequency, weighted by what each adds and taken over inverse squares, is 168 cm⁻¹.", "Optical vibrations at Γ, without the longitudinal shift, run from 69 to 608 cm⁻¹, and number 105. The lowest one's kinetic energy is 79% Ba and 14% Y, and the highest one's 100% O. With the field that a long polar wave brings, the highest frequency in any direction is 619 cm⁻¹, and that vibration's kinetic energy is 92% O.", "For comparison, the crystal was relaxed again and calculated wholly in PBEsol, with a U of 7 eV on Cu, without dispersion forces. Its volume there is 1.0% smaller. That gives a mean electronic permittivity of 5.19 and a static one of 19.7, with the lowest vibration at 65 cm⁻¹."]}, "run_times": {"this_calculation": ["Our DFT code, r²SCAN+D4 finite-difference Γ-point phonons with their ground state (72 atoms, 16 k-points, spin-polarised): 11 h on 16 vCPUs (Intel Xeon).", "Our DFT code, r²SCAN+D4 single point with Berry-phase polarisation, 55 runs (72 atoms, 48 k-points, spin-polarised): 15 to 57 min each on 16 vCPUs, summing to 28 h.", "Our DFT code, HSE06 single point (72 atoms, 8 k-points, spin-polarised): 3.2 min on 16 vCPUs (Intel Xeon).", "Our DFT code, HSE06 DFPT permittivity and Born charges with their ground state (72 atoms, 8 k-points, spin-polarised): 12 h on 32 vCPUs (Intel Xeon).", "Our DFT code, PBEsol+U single point, 3 runs (72 atoms, spin-polarised): from 22 s (16 k-points) to 1.7 min (48 k-points) on 16 vCPUs, summing to 3.5 min.", "Our DFT code, PBEsol+U search for the lowest filling of the orbitals (72 atoms, 4 k-points, spin-polarised, light settings): 84 s on 4 vCPUs (Intel Xeon).", "Our DFT code, PBEsol+U relaxation (72 atoms, 16 k-points, spin-polarised, 6 steps): 69 s on 16 vCPUs (AMD EPYC).", "Our DFT code, PBEsol+U single point with band energies, 3 runs (72 atoms, 48 k-points, spin-polarised): from 2.9 min (bands at 8 k-points) to 5.6 min (bands at 24 k-points) on 16 vCPUs (Intel Xeon), summing to 12 min.", "Our DFT code, PBEsol+U DFPT Γ-point phonons, permittivity and Born charges with their ground state (72 atoms, 16 k-points, 128-point k-mesh for the field's response in a reduced basis, spin-polarised): 4.1 h on 32 vCPUs (AMD EPYC).", "Together these used 1138 vCPU-hours."]}}